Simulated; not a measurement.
{"formula": "Ba2Au4In3Sn", "space_group": "P-4m2", "property": "relaxed structure and formation energy", "method": {"name": "r²SCAN", "program": "dft", "known_error": "On alloys and other crystals with few anions or none in our tests, it missed measured formation enthalpies by 0.05 eV per atom and volumes by 1.5% on average. Its competing phases and elements may have used any of our builds. Put on one zero, their energies agreed within 0.13 meV per atom in nine of ten, but about one magnetic run in fifty ended in another state."}, "notes": ["A learned potential took the relaxation's first steps, and DFT finished it. No distortion of lower symmetry was looked for, except any that an order of spins or orbitals brings, so the crystal may be unstable against one.", "The values with spin–orbit coupling rest on a further run, with no atom moved. All the others leave it out.", "The hull is built from a list of measured and predicted phases of these elements, in the same method. Most of those were relaxed by a learned potential and then loosely by DFT, which in a few left the potential's cell as it was.", "In our tests the cohesive energies of 22 transition metals missed by 0.4 eV per atom on average, and a compound carries its elements' errors in proportion.", "The states at the Fermi level are averaged over about 0.1 eV.", "A label such as Au1 counts that element's sites, in the structure's order.", "The formation energy is relative to bcc Ba, fcc Au, tetragonal In and grey Sn.", "Our list of phases has no other structure of this formula, so none was compared.", "r²SCAN puts grey tin, the reference for Sn, about 0.1 eV per atom too far below white tin, the metal (against the real difference in Mehl et al., arXiv:2010.07168). So a metal's formation energy can be about 0.1 eV too high for each Sn atom, as our fit to measured intermetallics also finds, with a wide scatter. That changes its energy above the hull only where elemental Sn is a competing phase."], "values": {"formation_energy_eV_per_atom": -0.643, "energy_above_hull_meV_per_atom": 14, "cohesive_energy_eV_per_atom": 3.47, "band_gap_eV": 0.0, "states_at_fermi_level_per_eV_per_atom": 0.55, "unenhanced_sommerfeld_coefficient_mJ_per_K2_per_mol_of_atoms": 1.3, "density_g_per_cm3": 9.59, "volume_Å3_per_atom": 26.41, "magnetic_order": "none", "formation_energy_with_spin_orbit_eV_per_atom": -0.651, "band_gap_with_spin_orbit_eV": 0.0, "states_at_fermi_level_with_spin_orbit_per_eV_per_atom": 0.55, "dimensions_of_bonding": 3, "is_polar": false, "nearest_neighbours_Å": {"Au–In": 2.76, "Au–Sn": 2.83, "Ba–Au": 3.64}, "neighbours": {"Ba": "8 Au (4 at 3.64 and 4 at 3.73 Å), 7 In (2 at 3.72, 4 at 3.74 and 1 at 3.99 Å) and 2 Sn at 3.72 Å", "Au1 and Au2": "4 In at 2.78 Å, 4 Au at 3.47 Å and 4 Ba at 3.64 Å", "Au3": "3 In (1 at 2.76 and 2 at 2.83 Å), 2 Sn at 2.83 Å and 4 Ba at 3.73 Å", "In1": "4 Au at 2.83 Å, 4 Sn at 3.47 Å and 4 Ba at 3.72 Å [distorted cuboctahedron]", "In2": "5 Au (1 at 2.76 and 4 at 2.78 Å) and 5 Ba (4 at 3.74 and 1 at 3.99 Å)", "Sn": "4 Au at 2.83 Å, 4 In at 3.47 Å and 4 Ba at 3.72 Å [distorted cuboctahedron]"}, "lowest_mixture_of_other_formulas": [{"formula": "BaAu2In2", "space_group": "Pnma", "share_of_atoms": 0.667, "formation_energy_eV_per_atom": -0.658, "structure_is_from": "the Materials Project"}, {"formula": "Ba2Au4InSn3", "space_group": "P-4m2", "share_of_atoms": 0.333, "formation_energy_eV_per_atom": -0.655, "structure_is_from": "Alexandria"}], "energy_above_that_mixture_meV_per_atom": 14}, "structure": {"cell": {"a": 4.907, "c": 10.967}, "sites": [["Ba", "2g", 0, 0.5, 0.245], ["Au", "1a", 0, 0, 0], ["Au", "1b", 0.5, 0.5, 0], ["Au", "2g", 0, 0.5, 0.6294], ["In", "1c", 0.5, 0.5, 0.5], ["In", "2g", 0, 0.5, 0.8815], ["Sn", "1d", 0, 0, 0.5]], "relaxed_in": "r²SCAN", "before_relaxation": {"source": "a calculated one from the Alexandria database", "space_group": "P-4m2", "cell": {"a": 4.937, "c": 11.166}, "sites": [["Ba", "2g", 0, 0.5, 0.2448], ["Au", "1a", 0, 0, 0], ["Au", "1b", 0.5, 0.5, 0], ["Au", "2g", 0, 0.5, 0.6305], ["In", "1c", 0.5, 0.5, 0.5], ["In", "2g", 0, 0.5, 0.8797], ["Sn", "1d", 0, 0, 0.5]]}}, "notes_on_the_results": {"notes": ["No lower state came from starting with parallel spins."]}, "run_times": {"relaxation_and_ground_state": ["The learned potential PET-MAD, first guess at the structure, which DFT may not use (10 atoms): 15 s on 4 vCPUs (AMD EPYC).", "r²SCAN single point, 5 runs (10 atoms): from 14 s (128 k-points, light settings) to 32 s (384 k-points) on 4 vCPUs (AMD EPYC), summing to 2.1 min.", "r²SCAN relaxation, 2 runs (10 atoms, 4 steps): 11 s (144 k-points) and 16 s (384 k-points) on 16 vCPUs (AMD EPYC).", "r²SCAN single point with band energies (10 atoms, 192 k-points, bands at 104 k-points): 20 s on 16 vCPUs (AMD EPYC).", "r²SCAN single point with density of states (10 atoms, 72 k-points, 576-point k-mesh for the density of states): 39 s on 4 vCPUs (AMD EPYC).", "r²SCAN+SOC single point with density of states (10 atoms, 72 k-points, 576-point k-mesh for the density of states): 32 s on 16 vCPUs (AMD EPYC).", "Together these used 33 vCPU-minutes."]}}